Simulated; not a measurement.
{"subject": "Diffusion of Hf along the Σ7 (21-30)[0001] symmetric tilt boundary of Ru (hcp)", "series": ["Solutes and the host's own atoms diffusing along the Σ7 (21-30)[0001] symmetric tilt boundary of Ru (hcp), in which the moving element changes", "Diffusion of Hf along grain boundaries of Ru (hcp), in which the boundary changes", "Diffusion of Hf along the Σ7 (21-30)[0001] symmetric tilt boundary of metals, in which the host changes"], "method": "Plane-wave PAW r²SCAN, at a cutoff of 450 eV, with no spin–orbit coupling, zero-point energy, tunnelling or entropy. The periodic cell has 108 sites and one defect, 8.3 Å from its images. Its size is fixed, as are the atoms at its second boundary, 12.2 Å away. The perfect crystal's cell has 96 sites, and meshes that are about as dense. A learned potential proposed the defect's forms and the hops between them, some of several atoms at once, within about 4.5 Å of the boundary. An optimiser of ours then relaxed on r²SCAN's forces the forms that might be lowest, and the forms and saddles of the lowest routes, aiming at 0.03 eV/Å, on 6 k-points and with a Gaussian smearing of 0.25 eV. Those runs had no spin. It passed by those of the host's hops that the potential, corrected by the case's DFT results, put about 0.3 eV or more under their route's top. For some lesser hop it found only a path that stays under the route's top, and no saddle. Hops in which atoms pass from site to site in a ring round the cell were left out. Each relaxed hop was traced from end to end, in steps that move no atom by more than about 1 Å, so a short one may have no points but its ends and its top. No frequencies were calculated. Each energy is a single point on 39 k-points, with a search for lower electronic states, extrapolated from a smearing of 0.15 eV. There the program solves a few k-points and interpolates to the rest, and the search's trials take a coarser mesh. The other methods are such single points on r²SCAN's deciding structures, on 39 k-points, scaled to their own volume of Ru: PBEsol (360 eV, lengths × 0.9954) and RPBE (360 eV, lengths × 1.0116). Lengths, charges and moments are r²SCAN's. A route is a chain of hops that carries Hf on without end, at least partly along the named direction, and its migration barrier is its highest point over that defect's lowest form. A guest and its vacancy or extra atom travel together, within about half the cell's width, so routes on which they part are left out. Each activation energy counts from the lowest state in its own cell, so where the boundary binds the mover it can have a higher one than the crystal and still carry more. An activation energy adds the cost of forming that defect from the lowest state of Hf in the same cell, with the host's atoms taken from or given to the perfect crystal.", "known_errors": "In random cases without a gap, a second search, twice as hard and on another potential, changed the easiest direction's value by 0.03 eV on average (2% of the mean value), and by over 0.1 eV in 4 of 32, and the other direction's by 0.02 eV on average (1% of the mean value), and by over 0.1 eV in 3 of 32. In tests, mostly of metals' grain boundaries, a new search in a cell of about twice the area changed the easiest direction's value by 0.15 eV on average (8% of the mean value), and by over 0.1 eV in 7 of 12, and the other direction's by 0.13 eV on average (6% of the mean value), and by over 0.1 eV in 3 of 11. One ordered boundary or interface at 0 K isn't a real one, which is more disordered and has many routes.", "lab_check": "This sort missed its lab check, of activation energies in metals. Differences between guests in one metal were off by 0.41 eV, or 148% of their measured size. Differences between metals' self-diffusion were off by 0.50 eV, or 54% of their measured size. Most guests' measurements are of the triple product, which includes segregation, and were compared with the route's top over the guest in the perfect crystal. The median of three of our higher-energy boundaries stood for a polycrystal. Each was taken in its easiest direction, though a real polycrystal needs the harder ones too.", "clean_boundary": {"method": "r²SCAN", "crystal": "hcp", "sigma": 7, "disorientation_deg": 21.79, "energy_J_m2": 1.841, "excess_volume_A": 0.29, "work_of_separation_J_m2": 5.22, "roomiest_hole_radius_A": 2.02, "roomiest_hole_radius_in_the_bulk_A": 1.89, "repeat_in_coincidence_cells": 1, "found_by": "A search of 1,330 trials on interatomic potentials, ranked by the learned PET-MAD, varied the grains' slide, the boundary's number of atoms and its repeat, at the crystal's composition. r²SCAN relaxed the lowest candidates, and this is the lowest of those that ended soundly, or the simplest that ties with it."}, "doubts": ["Some of these results are doubtful; see the notes after them."], "in_the_perfect_crystal": [{"defect": "Hf on a site", "searched": {"PET-MAD": {"starts": 5, "forms": 1}, "r²SCAN": {"forms": 1}}, "forms": [{"form": "A", "Hf": {"neighbours_A": {"Ru": [2.71, 2.71, 2.71, 2.71, 2.71, 2.71, 2.76, 2.76, 2.76, 2.76, 2.76, 2.76]}, "next_atom_beyond_those_A": 3.77, "Voronoi_volume_A3": 14.4, "from_the_nearest_Ru_site_A": 0.0, "Bader_charge_e": 1.61}, "over_the_lowest_form_eV": {"r²SCAN": 0.0}}], "lowest_form_over_the_lowest_state_of_Hf_here_eV": {"r²SCAN": 0.0, "PBEsol": 0.0, "RPBE": 0.0}}, {"defect": "Hf in place of Ru, with one Ru vacancy", "searched": {"PET-MAD": {"starts": 40, "forms": 9, "paths": 36}, "r²SCAN": {"forms": 4, "paths": 3}}, "forms": [{"form": "A", "Hf": {"neighbours_A": {"Ru": [2.64, 2.65, 2.67, 2.67, 2.76, 2.76, 2.78, 2.84, 2.84, 2.85, 2.85]}, "next_atom_beyond_those_A": 3.61, "Voronoi_volume_A3": 16.2, "from_the_nearest_Ru_site_A": 0.22, "Bader_charge_e": 1.63}, "emptiest_Ru_site_before_it_was_emptied": {"neighbours_A": {"Ru": [2.64, 2.64, 2.64, 2.64, 2.64, 2.64, 2.7, 2.7, 2.7, 2.7, 2.7, 2.7]}, "next_atom_beyond_those_A": 3.78, "Voronoi_volume_A3": 13.5}, "nearest_atom_to_that_site_now_A": 2.42, "Hf_to_that_A": 2.42, "over_the_lowest_form_eV": {"r²SCAN": 0.0}}, {"form": "B", "Hf": {"neighbours_A": {"Ru": [2.65, 2.65, 2.68, 2.71, 2.71, 2.71, 2.78, 2.78, 2.83, 2.84, 2.95]}, "next_atom_beyond_those_A": 3.59, "Voronoi_volume_A3": 16.0, "from_the_nearest_Ru_site_A": 0.2, "Bader_charge_e": 1.62}, "emptiest_Ru_site_before_it_was_emptied": {"neighbours_A": {"Ru": [2.64, 2.64, 2.64, 2.64, 2.64, 2.64, 2.7, 2.7, 2.7, 2.7, 2.7, 2.7]}, "next_atom_beyond_those_A": 3.78, "Voronoi_volume_A3": 13.5}, "nearest_atom_to_that_site_now_A": 2.5, "Hf_to_that_A": 2.5, "over_the_lowest_form_eV": {"r²SCAN": 0.09}}, {"form": "C", "Hf": {"neighbours_A": {"Ru": [2.7, 2.7, 2.7, 2.7, 2.71, 2.71, 2.76, 2.76, 2.76, 2.76, 2.76, 2.76]}, "next_atom_beyond_those_A": 3.77, "Voronoi_volume_A3": 14.4, "from_the_nearest_Ru_site_A": 0.01, "Bader_charge_e": 1.61}, "emptiest_Ru_site_before_it_was_emptied": {"neighbours_A": {"Ru": [2.64, 2.64, 2.64, 2.64, 2.64, 2.64, 2.7, 2.7, 2.7, 2.7, 2.7, 2.7]}, "next_atom_beyond_those_A": 3.78, "Voronoi_volume_A3": 13.5}, "nearest_atom_to_that_site_now_A": 2.61, "Hf_to_that_A": 4.68, "over_the_lowest_form_eV": {"r²SCAN": 0.32}}], "lowest_form_over_the_lowest_state_of_Hf_here_eV": {"r²SCAN": 2.51, "PBEsol": 2.69, "RPBE": 2.34}, "main_hops": [{"hop": 1, "between_forms": ["B", "B"], "atoms_that_move_A": [["Hf", 2.3]], "Hf_at_the_top": {"neighbours_A": {"Ru": [2.47, 2.51, 2.51, 2.56, 2.92, 2.92, 2.93, 2.93]}, "next_atom_beyond_those_A": 3.5, "Voronoi_volume_A3": 17.7, "Bader_charge_e": 1.61}, "top_over_its_two_ends_eV": {"r²SCAN": [1.02, 1.02]}, "top_over_the_lowest_form_eV": {"r²SCAN": 1.11}}, {"hop": 2, "between_forms": ["B", "one that isn't listed"], "atoms_that_move_A": [["Ru", 2.64]], "Ru_at_the_top": {"neighbours_A": {"Ru": [2.4, 2.45, 2.45, 2.55, 2.8, 2.8, 2.89, 2.89]}, "next_atom_beyond_those_A": 3.36, "Voronoi_volume_A3": 16.8, "Bader_charge_e": 0.04}, "top_over_the_lowest_form_eV": {"r²SCAN": 2.29}}, {"hop": 3, "between_forms": ["B", "C"], "atoms_that_move_A": [["Ru", 2.61]], "Ru_at_the_top": {"neighbours_A": {"Ru": [2.39, 2.44, 2.44, 2.55, 2.81, 2.81, 2.82, 2.82]}, "next_atom_beyond_those_A": 3.48, "Voronoi_volume_A3": 16.7, "Bader_charge_e": 0.04}, "top_over_its_two_ends_eV": {"r²SCAN": [2.27, 2.04]}, "top_over_the_lowest_form_eV": {"r²SCAN": 2.36}}], "lowest_route_in_any_direction": {"hops_in_a_repeat": 6, "repeat_A": 2.7, "highest_hop": 3, "migration_barrier_eV": {"r²SCAN": 2.36, "PBEsol": 2.42, "RPBE": 2.16}}}, {"defect": "Hf as an interstitial, or on a site beside an interstitial Ru atom", "not_calculated": "The learned potential put this defect's forms, and any routes that it found, over 1 eV above another's."}], "at_the_boundary": [{"defect": "Hf on a site", "searched": {"PET-MAD": {"starts": 35, "forms": 19}, "r²SCAN": {"forms": 1}}, "forms": [{"form": "A", "Hf": {"height_A": 0.68, "neighbours_A": {"Ru": [2.72, 2.76, 2.77, 2.88, 2.88, 2.92, 2.92, 2.97, 2.97, 3.02, 3.02, 3.25, 3.32, 3.41, 3.5, 3.51, 3.51]}, "next_atom_beyond_those_A": 4.28, "Voronoi_volume_A3": 17.6, "from_the_nearest_Ru_site_A": 0.34, "Bader_charge_e": 1.72}, "over_the_lowest_form_eV": {"r²SCAN": 0.0}}], "lowest_form_over_the_lowest_state_of_Hf_here_eV": {"r²SCAN": 0.0, "PBEsol": 0.0, "RPBE": 0.0}}, {"defect": "Hf in place of Ru, with one Ru vacancy", "searched": {"PET-MAD": {"starts": 292, "forms": 256, "paths": 646}, "r²SCAN": {"forms": 36, "paths": 21, "further_tops_looked_at": 23}}, "forms": [{"form": "A", "Hf": {"height_A": 0.71, "neighbours_A": {"Ru": [2.84, 2.84, 2.84, 2.87, 2.88, 2.89, 2.89, 2.96, 3.03, 3.1, 3.26, 3.29]}, "next_atom_beyond_those_A": 3.56, "Voronoi_volume_A3": 18.9, "from_the_nearest_Ru_site_A": 0.59, "Bader_charge_e": 1.71}, "emptiest_Ru_site_before_it_was_emptied": {"height_A": 0.61, "neighbours_A": {"Ru": [2.38, 2.41, 2.55, 2.62, 2.62, 2.65, 2.65, 2.69, 2.91, 3.07, 3.07]}, "next_atom_beyond_those_A": 3.51, "Voronoi_volume_A3": 14.0}, "nearest_atom_to_that_site_now_A": 1.88, "Hf_to_that_A": 1.88, "over_the_lowest_form_eV": {"r²SCAN": 0.0}}, {"form": "B", "Hf": {"height_A": 0.79, "neighbours_A": {"Ru": [2.5, 2.66, 2.67, 2.76, 2.83, 2.87, 2.88, 2.9, 2.9, 3.05, 3.09, 3.11, 3.34]}, "next_atom_beyond_those_A": 3.95, "Voronoi_volume_A3": 16.0, "from_the_nearest_Ru_site_A": 0.27, "Bader_charge_e": 1.59}, "emptiest_Ru_site_before_it_was_emptied": {"height_A": 0.61, "neighbours_A": {"Ru": [2.38, 2.41, 2.55, 2.62, 2.62, 2.65, 2.65, 2.69, 2.91, 3.07, 3.07]}, "next_atom_beyond_those_A": 3.51, "Voronoi_volume_A3": 14.0}, "nearest_atom_to_that_site_now_A": 2.12, "Hf_to_that_A": 4.84, "over_the_lowest_form_eV": {"r²SCAN": 1.05}}, {"form": "C", "Hf": {"height_A": 0.76, "neighbours_A": {"Ru": [2.67, 2.68, 2.71, 2.73, 2.78, 2.8, 2.81, 2.84, 2.89, 2.9, 2.9, 3.06]}, "next_atom_beyond_those_A": 3.75, "Voronoi_volume_A3": 15.6, "from_the_nearest_Ru_site_A": 0.22, "Bader_charge_e": 1.61}, "emptiest_Ru_site_before_it_was_emptied": {"height_A": 0.61, "neighbours_A": {"Ru": [2.38, 2.41, 2.55, 2.62, 2.62, 2.65, 2.65, 2.69, 2.91, 3.07, 3.07]}, "next_atom_beyond_those_A": 3.51, "Voronoi_volume_A3": 14.0}, "nearest_atom_to_that_site_now_A": 2.05, "Hf_to_that_A": 4.16, "over_the_lowest_form_eV": {"r²SCAN": 1.26}}, {"form": "D", "Hf": {"height_A": 1.74, "neighbours_A": {"Ru": [2.47, 2.58, 2.67, 2.68, 2.81, 2.82, 2.85, 2.9, 2.97, 3.0]}, "next_atom_beyond_those_A": 3.4, "Voronoi_volume_A3": 16.7, "from_the_nearest_Ru_site_A": 0.37, "Bader_charge_e": 1.61}, "emptiest_Ru_site_before_it_was_emptied": {"height_A": 0.61, "neighbours_A": {"Ru": [2.38, 2.41, 2.55, 2.62, 2.62, 2.65, 2.65, 2.69, 2.91, 3.07, 3.07]}, "next_atom_beyond_those_A": 3.51, "Voronoi_volume_A3": 14.0}, "nearest_atom_to_that_site_now_A": 2.12, "Hf_to_that_A": 2.25, "over_the_lowest_form_eV": {"r²SCAN": 1.5}}, {"form": "E", "Hf": {"height_A": 0.42, "neighbours_A": {"Ru": [2.5, 2.57, 2.65, 2.69, 2.69, 2.78, 2.78, 2.81, 2.91, 2.92]}, "next_atom_beyond_those_A": 3.38, "Voronoi_volume_A3": 16.0, "from_the_nearest_Ru_site_A": 0.33, "Bader_charge_e": 1.56}, "emptiest_Ru_site_before_it_was_emptied": {"height_A": 0.61, "neighbours_A": {"Ru": [2.38, 2.41, 2.55, 2.62, 2.62, 2.65, 2.65, 2.69, 2.91, 3.07, 3.07]}, "next_atom_beyond_those_A": 3.51, "Voronoi_volume_A3": 14.0}, "nearest_atom_to_that_site_now_A": 2.22, "Hf_to_that_A": 2.32, "over_the_lowest_form_eV": {"r²SCAN": 1.63}}, {"form": "F", "Hf": {"height_A": 1.95, "neighbours_A": {"Ru": [2.55, 2.6, 2.64, 2.71, 2.72, 2.76, 2.84, 2.85, 2.85, 2.87]}, "next_atom_beyond_those_A": 3.55, "Voronoi_volume_A3": 16.7, "from_the_nearest_Ru_site_A": 0.2, "Bader_charge_e": 1.6}, "emptiest_Ru_site_before_it_was_emptied": {"height_A": 2.08, "neighbours_A": {"Ru": [2.64, 2.64, 2.65, 2.65, 2.67, 2.69, 2.71, 2.71, 2.71, 2.74, 2.77, 2.79]}, "next_atom_beyond_those_A": 3.6, "Voronoi_volume_A3": 13.9}, "nearest_atom_to_that_site_now_A": 2.45, "Hf_to_that_A": 2.45, "over_the_lowest_form_eV": {"r²SCAN": 2.79}}], "main_hops": [{"hop": 1, "between_forms": ["C", "B"], "atoms_that_move_A": [["Ru", 2.67], ["Hf", 2.43], ["Ru", 2.29], ["Ru", 2.22]], "Hf_at_the_top": {"height_A": 0.78, "neighbours_A": {"Ru": [2.57, 2.64, 2.71, 2.77, 2.8, 2.9, 2.99, 3.1, 3.16, 3.21, 3.24]}, "next_atom_beyond_those_A": 3.32, "Voronoi_volume_A3": 17.8, "Bader_charge_e": 1.63}, "top_over_its_two_ends_eV": {"r²SCAN": [1.36, 1.56]}, "top_over_the_lowest_form_eV": {"r²SCAN": 2.61}}, {"hop": 2, "between_forms": ["D", "E"], "atoms_that_move_A": [["Ru", 2.71], ["Hf", 2.18]], "Hf_at_the_top": {"height_A": 0.68, "neighbours_A": {"Ru": [2.47, 2.48, 2.51, 2.57, 2.76, 2.77, 2.78, 2.85, 2.98]}, "next_atom_beyond_those_A": 3.18, "Voronoi_volume_A3": 15.1, "Bader_charge_e": 1.46}, "top_over_its_two_ends_eV": {"r²SCAN": [1.98, 1.85]}, "top_over_the_lowest_form_eV": {"r²SCAN": 3.48}}, {"hop": 3, "between_forms": ["F", "D"], "atoms_that_move_A": [["Ru", 2.84]], "Ru_at_the_top": {"height_A": 1.03, "neighbours_A": {"Ru": [2.41, 2.44, 2.57, 2.59, 2.71, 2.78], "Hf": [2.53]}, "next_atom_beyond_those_A": 3.11, "Voronoi_volume_A3": 16.5, "Bader_charge_e": -0.18}, "top_over_its_two_ends_eV": {"r²SCAN": [0.98, 2.27]}, "top_over_the_lowest_form_eV": {"r²SCAN": 3.77}}], "lowest_route_along_[0001]": {"hops_in_a_repeat": 8, "repeat_A": {"[0001]": 4.26, "[4-510]": 0.0}, "highest_hop": 1, "migration_barrier_eV": {"r²SCAN": 2.61, "PBEsol": 2.81, "RPBE": 2.47}}, "lowest_route_along_[4-510]": {"highest_hop": 3, "migration_barrier_eV": {"r²SCAN": 3.77, "PBEsol": 3.97, "RPBE": 3.54}}}, {"defect": "Hf as an interstitial, or on a site beside an interstitial Ru atom", "searched": {"PET-MAD": {"starts": 207, "forms": 144, "paths": 1976}, "r²SCAN": {"forms": 25, "paths": 16, "further_tops_looked_at": 34}}, "forms": [{"form": "A", "Hf": {"height_A": 0.6, "neighbours_A": {"Ru": [2.77, 2.84, 2.85, 2.94, 2.94, 2.95, 2.95, 2.99, 2.99, 3.01, 3.01, 3.14, 3.15, 3.43, 3.46, 3.5, 3.53, 3.53, 3.54]}, "next_atom_beyond_those_A": 4.49, "Voronoi_volume_A3": 18.1, "from_the_nearest_Ru_site_A": 0.42, "Bader_charge_e": 1.75}, "Ru_atom_farthest_off_a_site": {"height_A": 0.59, "neighbours_A": {"Ru": [2.24, 2.38, 2.38, 2.52, 2.53]}, "next_atom_beyond_those_A": 2.85, "Voronoi_volume_A3": 14.2, "from_the_nearest_Ru_site_A": 1.22}, "Hf_to_that_A": 3.15, "host_atoms_well_off_their_sites": 2, "over_the_lowest_form_eV": {"r²SCAN": 0.0}}, {"form": "B", "Hf": {"height_A": 0.59, "neighbours_A": {"Ru": [2.76, 2.8, 2.82, 2.96, 2.96, 2.97, 2.97, 2.99, 2.99, 3.02, 3.02, 3.39, 3.4, 3.43, 3.47, 3.49, 3.49]}, "next_atom_beyond_those_A": 4.4, "Voronoi_volume_A3": 18.4, "from_the_nearest_Ru_site_A": 0.41, "Bader_charge_e": 1.73}, "Ru_atom_farthest_off_a_site": {"height_A": 0.49, "neighbours_A": {"Ru": [2.14, 2.49, 2.54, 2.54, 2.58, 2.59, 2.61, 2.62, 2.69]}, "next_atom_beyond_those_A": 3.46, "Voronoi_volume_A3": 13.3, "from_the_nearest_Ru_site_A": 1.49}, "Hf_to_that_A": 4.4, "host_atoms_well_off_their_sites": 1, "over_the_lowest_form_eV": {"r²SCAN": 0.0}}, {"form": "C", "Hf": {"height_A": 2.1, "neighbours_A": {"Ru": [2.59, 2.62, 2.66, 2.71, 2.78, 2.82, 2.86, 3.01, 3.02, 3.07, 3.07]}, "next_atom_beyond_those_A": 3.39, "Voronoi_volume_A3": 16.7, "from_the_nearest_Ru_site_A": 0.31, "Bader_charge_e": 1.63}, "Ru_atom_farthest_off_a_site": {"height_A": 0.47, "neighbours_A": {"Ru": [2.17, 2.49, 2.54, 2.57, 2.58, 2.59, 2.62, 2.67, 2.72]}, "next_atom_beyond_those_A": 3.5, "Voronoi_volume_A3": 13.6, "from_the_nearest_Ru_site_A": 1.46}, "Hf_to_that_A": 3.55, "host_atoms_well_off_their_sites": 2, "over_the_lowest_form_eV": {"r²SCAN": 1.54}}, {"form": "D", "Hf": {"height_A": 0.82, "neighbours_A": {"Ru": [2.66, 2.68, 2.69, 2.7, 2.75, 2.75, 2.78, 2.78, 2.83, 2.88, 2.91, 3.04, 3.37]}, "next_atom_beyond_those_A": 3.76, "Voronoi_volume_A3": 15.4, "from_the_nearest_Ru_site_A": 0.04, "Bader_charge_e": 1.63}, "Ru_atom_farthest_off_a_site": {"height_A": 0.51, "neighbours_A": {"Ru": [2.15, 2.47, 2.51, 2.55, 2.58, 2.58, 2.63, 2.63], "Hf": [2.66]}, "next_atom_beyond_those_A": 3.39, "Voronoi_volume_A3": 13.0, "from_the_nearest_Ru_site_A": 1.53}, "Hf_to_that_A": 2.66, "host_atoms_well_off_their_sites": 1, "over_the_lowest_form_eV": {"r²SCAN": 1.77}}, {"form": "E", "Hf": {"height_A": 1.58, "neighbours_A": {"Ru": [2.26, 2.52, 2.57, 2.6, 2.61, 2.76, 2.78, 2.78, 2.94]}, "next_atom_beyond_those_A": 3.32, "Voronoi_volume_A3": 15.0, "from_the_nearest_Ru_site_A": 0.6, "Bader_charge_e": 1.46}, "Ru_atom_farthest_off_a_site": {"height_A": 0.64, "neighbours_A": {"Hf": [2.26], "Ru": [2.39, 2.48, 2.56, 2.57, 2.58, 2.58, 2.6, 2.63]}, "next_atom_beyond_those_A": 3.43, "Voronoi_volume_A3": 12.8, "from_the_nearest_Ru_site_A": 1.66}, "Hf_to_that_A": 2.26, "host_atoms_well_off_their_sites": 1, "over_the_lowest_form_eV": {"r²SCAN": 2.81}}, {"form": "F", "Hf": {"height_A": 1.01, "neighbours_A": {"Ru": [2.61, 2.66, 2.68, 2.73, 2.75, 2.78, 2.83, 3.03, 3.09, 3.1]}, "next_atom_beyond_those_A": 3.31, "Voronoi_volume_A3": 18.3, "from_the_nearest_Ru_site_A": 0.27, "Bader_charge_e": 1.64}, "Ru_atom_farthest_off_a_site": {"height_A": 0.56, "neighbours_A": {"Ru": [2.21, 2.41, 2.48, 2.48, 2.57, 2.68, 2.88], "Hf": [2.61]}, "next_atom_beyond_those_A": 3.26, "Voronoi_volume_A3": 14.7, "from_the_nearest_Ru_site_A": 1.6}, "Hf_to_that_A": 2.61, "host_atoms_well_off_their_sites": 2, "over_the_lowest_form_eV": {"r²SCAN": 4.1}}], "main_hops": [{"hop": 1, "between_forms": ["C", "E"], "atoms_that_move_A": [["Ru", 2.56], ["Hf", 2.16], ["Ru", 1.54]], "Hf_at_the_top": {"height_A": 1.58, "neighbours_A": {"Ru": [2.34, 2.46, 2.55, 2.55, 2.61]}, "next_atom_beyond_those_A": 2.88, "Voronoi_volume_A3": 15.3, "Bader_charge_e": 1.48}, "top_over_its_two_ends_eV": {"r²SCAN": [1.75, 0.48]}, "top_over_the_lowest_form_eV": {"r²SCAN": 3.29}}, {"hop": 2, "between_forms": ["one that isn't listed", "one that isn't listed"], "atoms_that_move_A": [["Ru", 2.76], ["Hf", 2.7], ["Ru", 2.69], ["Ru", 1.56], ["Ru", 1.43]], "Hf_at_the_top": {"height_A": 1.66, "neighbours_A": {"Ru": [2.49, 2.69, 2.7, 2.73, 2.75, 2.82, 2.83, 2.84, 2.91, 3.02, 3.14]}, "next_atom_beyond_those_A": 3.34, "Voronoi_volume_A3": 16.6, "Bader_charge_e": 1.64}, "top_over_the_lowest_form_eV": {"r²SCAN": 4.59}}, {"hop": 3, "between_forms": ["D", "F"], "atoms_that_move_A": [["Ru", 2.4], ["Hf", 2.35]], "Hf_at_the_top": {"height_A": 0.95, "neighbours_A": {"Ru": [2.55, 2.56, 2.56, 2.65, 2.78]}, "next_atom_beyond_those_A": 3.1, "Voronoi_volume_A3": 18.9, "Bader_charge_e": 1.62}, "top_over_its_two_ends_eV": {"r²SCAN": [2.87, 0.53]}, "top_over_the_lowest_form_eV": {"r²SCAN": 4.63}}], "lowest_route_along_[0001]": {"hops_in_a_repeat": 3, "repeat_A": {"[0001]": 4.26, "[4-510]": 0.0}, "highest_hop": 1, "migration_barrier_eV": {"r²SCAN": 3.29, "PBEsol": 3.4, "RPBE": 3.15}}, "lowest_route_along_[4-510]": {"hops_in_a_repeat": 9, "repeat_A": {"[0001]": 0.0, "[4-510]": 7.15}, "highest_hop": 3, "migration_barrier_eV": {"r²SCAN": 4.63, "PBEsol": 4.96, "RPBE": 4.38}}}], "result": {"in the perfect crystal": {"carried_in_r²SCAN_by": "Hf in place of Ru, with one Ru vacancy", "activation_energy_eV": {"r²SCAN": 4.86, "PBEsol": 5.12, "RPBE": 4.51}}, "along [0001]": {"carried_in_r²SCAN_by": "Hf in place of Ru, with one Ru vacancy", "activation_energy_eV": {"r²SCAN": 3.82, "PBEsol": 4.07, "RPBE": 3.61}}, "along [4-510]": {"carried_in_r²SCAN_by": "Hf in place of Ru, with one Ru vacancy", "activation_energy_eV": {"r²SCAN": 4.97, "PBEsol": 5.23, "RPBE": 4.68}}, "segregation_energy_eV_negative_if_bound": {"r²SCAN": -1.93, "PBEsol": -2.04, "RPBE": -1.86}, "easiest_top_over_the_lowest_state_in_the_perfect_crystal_eV": {"r²SCAN": 1.89, "PBEsol": 2.03, "RPBE": 1.75}, "easiest_direction_less_the_perfect_crystal_eV": {"r²SCAN": -1.05, "PBEsol": -1.05, "RPBE": -0.9}, "agreement": "The methods agree on the sign. In r²SCAN, PBEsol and RPBE the activation energy is lower along the boundary. They span 0.15 eV, or 14% of the largest.", "with_the_segregation_energy_counted": {"about": "That difference plus the segregation energy is the change in the activation energy of the flux of Hf, while it's dilute and in equilibrium with the perfect crystal. A strongly bound one soon fills its sites, and then gains less.", "easiest_direction_less_the_perfect_crystal_eV": {"r²SCAN": -2.97, "PBEsol": -3.09, "RPBE": -2.76}, "agreement": "The methods agree on the sign. In r²SCAN, PBEsol and RPBE that flux has a lower activation energy along the boundary. They span 0.33 eV, or 11% of the largest."}, "log10_rates": {"about": "The common logarithm of (kT/h) exp(−E/kT), per second, with that activation energy as E. The prefactor is assumed, and entropies and correlation are left out, so it may be off by a few powers of ten.", "at_100_C": {"easiest direction": {"r²SCAN": -38.7, "PBEsol": -42.1, "RPBE": -35.9, "spread": 6.2}, "perfect crystal": {"r²SCAN": -52.7, "PBEsol": -56.3, "RPBE": -48.0, "spread": 8.3}}, "at_400_C": {"easiest direction": {"r²SCAN": -15.5, "PBEsol": -17.3, "RPBE": -13.9, "spread": 3.4}, "perfect crystal": {"r²SCAN": -23.2, "PBEsol": -25.2, "RPBE": -20.6, "spread": 4.6}}}}, "structures": {"of": "Hf in place of Ru, with one Ru vacancy, at the boundary, relaxed in r²SCAN", "cell_A": [[4.2623, 7.1544, 0.0], [-4.2623, 7.1544, 0.0], [0.0, 0.0, 24.4834]], "boundary_at_z_A": 12.24, "symbols": "Ru Ru Ru Ru Ru Ru Ru Ru Ru Ru Ru Ru Ru Ru Ru Ru Ru Ru Ru Ru Ru Ru Ru Ru Ru Ru Ru Ru Ru Ru Ru Ru Ru Ru Ru Ru Ru Ru Ru Ru Ru Ru Ru Ru Ru Ru Ru Ru Ru Ru Ru Ru Ru Ru Ru Ru Ru Ru Ru Ru Ru Ru Ru Ru Ru Ru Ru Ru Ru Ru Ru Ru Ru Ru Ru Ru Ru Ru Ru Ru Ru Ru Ru Ru Ru Ru Ru Ru Ru Ru Ru Ru Ru Ru Ru Ru Ru Ru Ru Ru Ru Ru Ru Ru Ru Ru Hf", "lowest_form_A": [[1.07, 2.71, 0.56], [3.2, 4.31, 0.59], [1.07, 0.13, 0.99], [3.2, 1.68, 1.77], [1.07, 2.33, 22.51], [3.2, 6.45, 23.43], [1.07, 4.99, 23.68], [3.2, 1.66, 23.88], [1.07, 9.87, 0.56], [3.2, 11.46, 0.59], [1.07, 7.28, 0.99], [3.2, 8.84, 1.77], [1.07, 9.48, 22.51], [3.2, 13.6, 23.43], [1.07, 12.14, 23.68], [3.2, 8.81, 23.88], [1.07, 4.8, 2.08], [3.2, 6.29, 2.35], [1.07, 2.22, 3.14], [3.2, 3.77, 3.31], [1.07, 6.83, 3.85], [3.2, 1.19, 4.3], [1.07, 4.27, 4.79], [3.19, 5.81, 5.06], [1.07, 1.7, 5.76], [3.2, 3.23, 6.0], [1.07, 6.31, 6.57], [3.19, 0.68, 6.95], [1.07, 3.74, 7.48], [3.2, 5.28, 7.69], [1.07, 1.23, 8.44], [3.21, 2.72, 8.71], [1.07, 5.77, 9.18], [3.18, 0.16, 9.6], [1.07, 3.2, 10.17], [3.19, 4.79, 10.32], [1.07, 0.75, 11.28], [3.21, 2.16, 11.46], [3.18, 4.51, 12.74], [1.07, 2.91, 12.83], [3.28, 7.07, 13.28], [1.07, 5.51, 13.82], [3.2, 2.4, 14.28], [1.07, 0.93, 14.58], [3.19, 4.96, 15.33], [1.07, 3.43, 15.51], [3.2, 0.35, 16.05], [1.07, 5.98, 16.42], [3.2, 2.9, 17.0], [1.07, 1.36, 17.26], [3.19, 5.47, 17.94], [1.07, 3.93, 18.21], [3.2, 0.84, 18.74], [1.07, 6.47, 19.14], [3.2, 3.39, 19.67], [1.07, 1.87, 19.9], [3.2, 5.93, 20.62], [1.07, 4.4, 20.9], [3.2, 1.34, 21.33], [1.07, 6.97, 21.78], [3.2, 3.91, 22.4], [1.07, 11.96, 2.08], [3.2, 13.45, 2.35], [1.07, 9.37, 3.14], [3.2, 10.92, 3.31], [1.07, 13.98, 3.85], [3.2, 8.34, 4.3], [1.07, 11.42, 4.79], [3.2, 12.97, 5.06], [1.07, 8.84, 5.76], [3.2, 10.38, 6.0], [1.07, 13.47, 6.54], [3.2, 7.83, 6.95], [1.07, 10.9, 7.46], [3.2, 12.44, 7.69], [1.07, 8.35, 8.42], [3.19, 9.88, 8.71], [1.07, 12.92, 9.11], [3.22, 7.31, 9.6], [1.07, 10.37, 10.17], [3.21, 11.94, 10.32], [1.07, 10.1, 12.85], [3.19, 9.31, 11.46], [1.06, 12.68, 11.62], [3.21, 11.66, 12.74], [3.11, 14.22, 13.28], [1.07, 12.62, 14.01], [3.19, 9.55, 14.28], [1.06, 8.04, 14.55], [3.2, 12.12, 15.33], [1.07, 10.57, 15.54], [3.2, 7.51, 16.05], [1.07, 13.14, 16.5], [3.2, 10.05, 17.0], [1.07, 8.5, 17.26], [3.21, 12.62, 17.94], [1.07, 11.09, 18.22], [3.2, 8.0, 18.74], [1.07, 13.62, 19.15], [3.2, 10.55, 19.67], [1.07, 9.01, 19.9], [3.2, 13.08, 20.62], [1.07, 11.55, 20.91], [3.2, 8.49, 21.33], [1.07, 14.12, 21.78], [3.2, 11.06, 22.4], [1.07, 7.37, 11.53]], "top_of_the_easiest_route_A": [[1.07, 2.71, 0.56], [3.2, 4.31, 0.59], [1.07, 0.13, 0.99], [3.2, 1.68, 1.77], [1.07, 2.33, 22.51], [3.2, 6.45, 23.43], [1.07, 4.99, 23.68], [3.2, 1.66, 23.88], [1.07, 9.87, 0.56], [3.2, 11.46, 0.59], [1.07, 7.28, 0.99], [3.2, 8.84, 1.77], [1.07, 9.48, 22.51], [3.2, 13.6, 23.43], [1.07, 12.14, 23.68], [3.2, 8.81, 23.88], [1.07, 4.8, 2.08], [3.2, 6.29, 2.35], [1.06, 2.22, 3.14], [3.2, 3.77, 3.31], [1.07, 6.83, 3.83], [3.2, 1.19, 4.28], [1.07, 4.27, 4.78], [3.2, 5.82, 5.04], [1.06, 1.7, 5.76], [3.2, 3.22, 6.01], [1.08, 6.32, 6.51], [3.21, 0.69, 6.89], [1.07, 3.76, 7.46], [3.2, 5.28, 7.65], [1.04, 1.21, 8.43], [3.2, 2.71, 8.7], [1.09, 5.81, 9.1], [3.2, 0.12, 9.42], [1.0, 3.28, 10.11], [3.26, 4.73, 10.27], [1.99, 1.32, 11.3], [3.27, 4.45, 12.71], [1.04, 3.04, 12.9], [3.16, 6.97, 13.3], [1.04, 5.5, 13.99], [3.2, 2.4, 14.29], [1.07, 0.92, 14.6], [3.2, 4.96, 15.35], [1.07, 3.43, 15.56], [3.2, 0.35, 16.09], [1.06, 5.99, 16.5], [3.2, 2.89, 17.0], [1.06, 1.35, 17.27], [3.2, 5.47, 17.95], [1.06, 3.93, 18.23], [3.19, 0.84, 18.76], [1.06, 6.46, 19.16], [3.19, 3.39, 19.68], [1.06, 1.86, 19.91], [3.2, 5.93, 20.63], [1.06, 4.4, 20.92], [3.2, 1.34, 21.34], [1.06, 6.97, 21.79], [3.2, 3.91, 22.4], [1.07, 11.96, 2.08], [3.2, 13.45, 2.34], [1.07, 9.38, 3.14], [3.2, 10.92, 3.31], [1.07, 13.99, 3.84], [3.2, 8.34, 4.3], [1.07, 11.42, 4.79], [3.2, 12.97, 5.04], [1.07, 8.86, 5.75], [3.2, 10.38, 6.0], [1.06, 13.48, 6.54], [3.2, 7.83, 6.95], [1.07, 10.9, 7.46], [3.2, 12.43, 7.66], [1.08, 8.38, 8.43], [3.19, 9.9, 8.7], [1.05, 12.92, 9.13], [3.21, 7.26, 9.75], [1.14, 10.37, 10.21], [3.2, 12.02, 10.32], [1.26, 5.49, 11.57], [3.31, 9.19, 11.51], [0.97, 13.58, 11.58], [3.22, 11.69, 12.69], [1.16, 10.13, 12.87], [3.14, 14.16, 13.46], [1.04, 12.62, 13.9], [3.2, 9.56, 14.3], [1.07, 8.08, 14.58], [3.18, 12.11, 15.34], [1.07, 10.57, 15.56], [3.19, 7.51, 16.06], [1.06, 13.14, 16.46], [3.2, 10.05, 17.02], [1.06, 8.51, 17.28], [3.19, 12.62, 17.96], [1.06, 11.08, 18.22], [3.2, 7.99, 18.76], [1.06, 13.62, 19.15], [3.2, 10.55, 19.68], [1.07, 9.02, 19.91], [3.2, 13.08, 20.63], [1.06, 11.55, 20.91], [3.2, 8.49, 21.34], [1.06, 14.12, 21.79], [3.2, 11.06, 22.4], [4.84, 0.81, 11.46]]}, "notes_on_the_results": {"doubts": ["For Hf in place of Ru, with one Ru vacancy, at the boundary: its highest hop along [0001] moves 4 atoms at once, by 9.6 Å in all, in a cell only 8.3 Å wide, so its barrier may depend on that width.", "For Hf as an interstitial, or on a site beside an interstitial Ru atom, at the boundary: in this narrow cell it can travel through its periodic image, by a closed row of displaced atoms or by leaving a part of itself behind, which is no lone defect's route. Such forms, and the hops whose proposed paths do so, were set aside. ", "For Hf as an interstitial, or on a site beside an interstitial Ru atom, at the boundary: its highest hop along [0001] moves 3 atoms at once, by 6.3 Å in all, in a cell only 8.3 Å wide, so its barrier may depend on that width."]}, "run_times": ["search for forms and paths on the learned potential PET-MAD, 44 runs (95 to 109 atoms): 2 to 2,318 s each on 8 vCPUs (AMD EPYC, Intel Xeon).", "search for forms and paths on the learned potential PET-MAD, 3 runs (107 to 109 atoms): 2,242 to 3,878 s each on 16 vCPUs (AMD EPYC, Intel Xeon).", "force constants on the learned potential PET-MAD, from which DFT's optimiser starts, 28 runs (107 to 109 atoms): 30 to 243 s each on 8 vCPUs (AMD EPYC, Intel Xeon).", "r²SCAN relaxations of forms, paths and saddles in the DFT code, 42 runs (107 to 109 atoms): 10 to 448 s each on one H100.", "r²SCAN single point, with a search for lower electronic states, in the DFT code, 19 runs (107 to 109 atoms): 35 to 47 s each on one H100.", "PBEsol stresses of the perfect crystal, for its lattice, in the DFT code (2 atoms): 13 s on 16 vCPUs (AMD EPYC).", "PBEsol single point, with a search for lower electronic states, in the DFT code, 14 runs (95 to 109 atoms): 238 to 760 s each on 8 vCPUs (AMD EPYC, AMD EPYC 9755, Intel Xeon).", "RPBE stresses of the perfect crystal, for its lattice, in the DFT code (2 atoms): 13 s on 16 vCPUs (AMD EPYC).", "RPBE single point, with a search for lower electronic states, in the DFT code, 14 runs (95 to 109 atoms): 251 to 1,146 s each on 8 vCPUs (AMD EPYC, AMD EPYC 9755, Intel Xeon).", "r²SCAN single point, with a search for lower electronic states, in the DFT code (108 atoms): 37 s on one H200.", "r²SCAN relaxations of forms, paths and saddles in the DFT code, 8 runs (95 to 96 atoms): 336 to 754 s each on 8 vCPUs (AMD EPYC 9755).", "r²SCAN single point, with a search for lower electronic states, in the DFT code, 8 runs (95 to 96 atoms): 676 to 1,179 s each on 8 vCPUs (AMD EPYC, AMD EPYC 9755)."]}